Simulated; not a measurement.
{"formula": "Cs2CaCdCl6", "space_group": "Fm-3m", "property": "Bader charges", "method": {"name": "r²SCAN+rVV10, with Bader's analysis of the density", "program": "our DFT code", "known_error": "In our tests on over 100 crystals, our DFT code's and VASP's mean charges of an element differed by 0.01 e in the median, and by about 0.3 e at most, in perchlorates, where our DFT code's match a calculation with all the electrons."}, "notes": ["A Bader charge is not an oxidation state: in a salt it's usually smaller, and in an alloy it also counts how the atoms share the space.", "Our own script averages the atoms' charges, and gives any maximum of the density on a bond between two like atoms of a non-metal or metalloid to those atoms.", "The remaining notes are on the crystal's structure and ground state.", "The gap of a halide in r²SCAN+rVV10 is typically 25 to 35% too narrow, by our tests."], "values": {"mean_charges_e": {"Cs": 0.88, "Ca": 1.58, "Cd": 1.25, "Cl": -0.77}, "mean_basin_volumes_Å3": {"Cs": 37.9, "Ca": 12.6, "Cd": 15.3, "Cl": 32.1}}, "structure": {"cell": {"a": 10.582}, "sites": [["Cs", "8c", 0.25, 0.25, 0.25], ["Ca", "4a", 0, 0, 0], ["Cd", "4b", 0.5, 0.5, 0.5], ["Cl", "24e", 0.2537, 0, 0]], "relaxed_in": "r²SCAN+rVV10", "starting_structure": "a calculated one from the Alexandria database"}, "ground_state": {"method": "r²SCAN+rVV10", "program": "our DFT code", "energy_above_hull_meV_per_atom": 0, "magnetic_order": "none"}, "run_times": {"this_property": ["Our DFT code, r²SCAN+rVV10 single point with Bader charges (10 atoms, 5×5×5 k-mesh): 30 s on 4 vCPUs (Intel Xeon)."]}}